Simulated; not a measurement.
{"formula": "PbSn3Te4", "space_group": "Cmmm", "property": "band gap under pressure", "method": {"name": "r²SCAN+rVV10, from cells of slightly less and more volume with the shape and atoms relaxed, at 0 K", "program": "dft", "known_error": "In our tests of r²SCAN on nine mostly stiff crystals without moments, the gap's dE/d ln V was on average 1.0 eV from the measured one and its dE/dP 7 meV per GPa, though a soft crystal's error per GPa can be many times that."}, "notes": ["The remaining notes are on the crystal's structure and ground state.", "Without spin–orbit coupling, the gap in r²SCAN+rVV10 of a compound of Pb, Bi or Po can be far wider than the real one, as it is in PbTe and Bi₂Te₃.", "With spin–orbit coupling a gap in r²SCAN+rVV10 is usually too narrow, so it needn't be nearer the real one than the gap without."], "caution": "Some of these results are doubtful; see the notes after them.", "structure": {"cell": {"a": 9.016, "b": 12.749, "c": 4.507}, "sites": [["Pb", "2a", 0, 0, 0], ["Sn", "2b", 0.5, 0, 0], ["Sn", "4f", 0.25, 0.25, 0.5], ["Te", "4h", 0.2554, 0, 0.5], ["Te", "4i", 0, 0.2526, 0]], "relaxed_in": "r²SCAN+rVV10", "starting_structure": "a calculated one from the Alexandria database"}, "values": {"gap_slope_with_pressure_meV_per_GPa": -69.7, "gap_slope_with_log_volume_eV": 3.21, "least_direct_gap_slope_with_log_volume_eV": 3.19, "hydrostatic_bulk_modulus_GPa": 46.0}, "ground_state": {"method": "r²SCAN+rVV10", "program": "dft", "energy_above_hull_meV_per_atom": 5, "band_gap_eV": 0.1, "band_gap_with_spin_orbit_eV": 0.0, "magnetic_order": "none"}, "notes_on_the_results": {"notes": ["With 1% less and more volume (steps of 0.01 in ln V), and the shape and atoms relaxed, the pressure changes by +0.47 and −0.45 GPa, which is a bulk modulus of 46.0 GPa. Each 1% of volume changes a by 0.33%, b by 0.34% and c by 0.33%.", "The r²SCAN+rVV10 gap changes by −33 meV when squeezed and by +31 meV when stretched, so dE/d ln V is 3.21 eV and dE/dP is −69.7 meV per GPa.", "The least direct gap changes by −33 meV when squeezed and by +31 meV when stretched, so its dE/d ln V is 3.19 eV and its dE/dP is −69.2 meV per GPa.", "Spin–orbit coupling closes the gap in r²SCAN+rVV10, so these values, which leave it out, may be far off."]}, "run_times": {"this_property": ["r²SCAN+rVV10 relaxation in a fixed cell, 6 runs (8 atoms, 128 k-points): from 7 s (2 steps) to 10 s (3 steps) on 16 vCPUs (AMD EPYC), summing to 51 s.", "r²SCAN+rVV10 single point with band energies, 3 runs (8 atoms): from 6 s to 9 s (both of those: 96 k-points, bands at 102 k-points) on 16 vCPUs (AMD EPYC), summing to 22 s.", "Together these used 19 vCPU-minutes."]}}